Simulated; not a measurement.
{"series": "Loss of a proton from M(III) with 1 × acetate, at a net charge of 0", "what_changes": "the element M", "about": "These values are gathered from the members' own records, and the series may have further members that aren't given here. A pair of members is compared in the methods that have both. The methods disagree on it if two put it in opposite orders, each by more than any stated margin, and it's otherwise too close to tell if one is within that margin. Signs are counted likewise. A percentage is null where the mean size is within the margin. Agreement between methods doesn't show that they're right.", "quantities": [{"quantity": "pKa, with 12 outer waters", "methods_and_checks": ["Single points in def2-TZVPD and SMD water, with any CCSD(T) in a local approximation (DLPNO) and near its basis limit, on B3LYP-D4's structures and vibrations of the lowest forms that a learned potential proposed, at 25 °C. Any CCSD(T) has ωB97M-V's outer waters. All methods share their arrangements, which scatter by about 6 kJ/mol a solute, so small differences between members may be chance. Against 183 pKa values of complexes and oxoacids that were measured, or follow from measured constants, ωB97M-V's values with 12 outer waters were 1.6 powers of ten off on average (26% of their mean size), with a mean error of −0.3. The other methods' average misses were: PBE0-D3(BJ) 2.2, r²SCAN-D4 2.6, CCSD(T) 2.1 (on 81). Between like-charged cases that differ only in the ion or the ligand, the 1548 changes were off by 55% of their measured mean size, and 90% of the 1221 of a power of ten or more had the right sign. Within one oxidation state, the 563 changes were off by 80% of their measured mean size, and 85% of the 362 of a power of ten or more had the right sign. The check of ωB97M-V, whose marks were 2 powers of ten, 50% and 85%, was missed. "], "members": [{"member": "B", "note": "[B(C₂H₃O₂)(OH)₂] + H₂O ⇌ [B(C₂H₃O₂)(OH)₃]⁻ + H⁺.", "ωB97M-V": 0.5, "PBE0-D3(BJ)": 0.4, "r²SCAN-D4": -0.9, "CCSD(T)": 1.5}, {"member": "As", "note": "[As(C₂H₃O₂)(OH)₂] ⇌ [AsO(C₂H₃O₂)(OH)]⁻ + H⁺.", "ωB97M-V": 8.5, "PBE0-D3(BJ)": 7.7, "r²SCAN-D4": 6.5, "CCSD(T)": 7.9}, {"member": "Sb", "note": "[Sb(C₂H₃O₂)(OH)₂(H₂O)] ⇌ [Sb(C₂H₃O₂)(OH)₃]⁻ + H⁺.", "ωB97M-V": 5.8, "PBE0-D3(BJ)": 5.5, "r²SCAN-D4": 4.5}], "agreement": {"margin": 0.5, "all methods": {"on_each_member's_sign": {"agree": 2, "disagree": 1}, "on_each_pair's_order": {"agree": 3, "disagree": 0}}, "PBE0-D3(BJ) against ωB97M-V": {"on_each_member's_sign": {"agree": 2, "disagree": 0, "too_close_to_tell": 1}, "on_each_pair's_order": {"agree": 3, "disagree": 0}, "mean_difference": -0.4, "mean_absolute_difference_as_percent_of_the_mean_size": 8.1, "mean_absolute_difference_in_changes_between_members_as_percent_of_their_mean_size": 8.7}, "r²SCAN-D4 against ωB97M-V": {"on_each_member's_sign": {"agree": 2, "disagree": 0, "too_close_to_tell": 1}, "on_each_pair's_order": {"agree": 3, "disagree": 0}, "mean_difference": -1.57, "mean_absolute_difference_as_percent_of_the_mean_size": 31.8, "mean_absolute_difference_in_changes_between_members_as_percent_of_their_mean_size": 8.8}, "CCSD(T) against ωB97M-V": {"on_each_member's_sign": {"agree": 1, "disagree": 0, "too_close_to_tell": 1}, "on_each_pair's_order": {"agree": 1, "disagree": 0}, "mean_difference": 0.2, "mean_absolute_difference_as_percent_of_the_mean_size": 17.8, "mean_absolute_difference_in_changes_between_members_as_percent_of_their_mean_size": 20.0}}}, {"quantity": "pKa, with no outer waters", "methods_and_checks": ["Single points in def2-TZVPD and SMD water, with any CCSD(T) in a local approximation (DLPNO) and near its basis limit, on B3LYP-D4's structures and vibrations of the lowest forms that a learned potential proposed, at 25 °C. Each species' form was chosen by ωB97M-V, allowing for outer waters, and so needn't be its lowest without them, or in another method. Against 184 pKa values of complexes and oxoacids that were measured, or follow from measured constants, ωB97M-V's values with no outer waters were 3.7 powers of ten off on average (61% of their mean size), with a mean error of −1.6. The other methods' average misses were: PBE0-D3(BJ) 3.7, r²SCAN-D4 3.6, LC-ωPBE-D3(BJ) 3.8, CCSD(T) 4.3 (on 98). Between like-charged cases that differ only in the ion or the ligand, the 1583 changes were off by 91% of their measured mean size, and 87% of the 1256 of a power of ten or more had the right sign. Within one oxidation state, the 564 changes were off by 118% of their measured mean size, and 85% of the 363 of a power of ten or more had the right sign. The check of ωB97M-V, whose marks were 2 powers of ten, 50% and 85%, was missed. "], "members": [{"member": "B", "note": "[B(C₂H₃O₂)(OH)₂] + H₂O ⇌ [B(C₂H₃O₂)(OH)₃]⁻ + H⁺.", "ωB97M-V": 4.2, "PBE0-D3(BJ)": 7.1, "r²SCAN-D4": 5.6, "LC-ωPBE-D3(BJ)": 6.4, "CCSD(T)": 6.8}, {"member": "As", "note": "[As(C₂H₃O₂)(OH)₂] ⇌ [AsO(C₂H₃O₂)(OH)]⁻ + H⁺.", "ωB97M-V": 10.1, "PBE0-D3(BJ)": 12.1, "r²SCAN-D4": 10.5, "LC-ωPBE-D3(BJ)": 12.6, "CCSD(T)": 11.1}, {"member": "Sb", "note": "[Sb(C₂H₃O₂)(OH)₂(H₂O)] ⇌ [Sb(C₂H₃O₂)(OH)₃]⁻ + H⁺.", "ωB97M-V": 5.9, "PBE0-D3(BJ)": 7.9, "r²SCAN-D4": 6.7, "LC-ωPBE-D3(BJ)": 8.3, "CCSD(T)": 7.6}], "agreement": {"margin": 0.5, "all methods": {"on_each_member's_sign": {"agree": 3, "disagree": 0}, "on_each_pair's_order": {"agree": 3, "disagree": 0}}, "PBE0-D3(BJ) against ωB97M-V": {"on_each_member's_sign": {"agree": 3, "disagree": 0}, "on_each_pair's_order": {"agree": 3, "disagree": 0}, "mean_difference": 2.3, "mean_absolute_difference_as_percent_of_the_mean_size": 34.2, "mean_absolute_difference_in_changes_between_members_as_percent_of_their_mean_size": 15.3}, "r²SCAN-D4 against ωB97M-V": {"on_each_member's_sign": {"agree": 3, "disagree": 0}, "on_each_pair's_order": {"agree": 3, "disagree": 0}, "mean_difference": 0.867, "mean_absolute_difference_as_percent_of_the_mean_size": 12.9, "mean_absolute_difference_in_changes_between_members_as_percent_of_their_mean_size": 16.9}, "LC-ωPBE-D3(BJ) against ωB97M-V": {"on_each_member's_sign": {"agree": 3, "disagree": 0}, "on_each_pair's_order": {"agree": 3, "disagree": 0}, "mean_difference": 2.37, "mean_absolute_difference_as_percent_of_the_mean_size": 35.1, "mean_absolute_difference_in_changes_between_members_as_percent_of_their_mean_size": 5.1}, "CCSD(T) against ωB97M-V": {"on_each_member's_sign": {"agree": 3, "disagree": 0}, "on_each_pair's_order": {"agree": 3, "disagree": 0}, "mean_difference": 1.77, "mean_absolute_difference_as_percent_of_the_mean_size": 26.2, "mean_absolute_difference_in_changes_between_members_as_percent_of_their_mean_size": 27.1}}}]}